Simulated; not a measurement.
{"formula": "Ag2MoI4O14", "space_group": "C2/c", "property": "an insulator's quasiparticle gap, with spin–orbit coupling", "method": {"name": "G₀W₀ with spin–orbit coupling, starting from the crystal as relaxed in r²SCAN", "program": "dft", "run_in": "G₀W₀ with spin–orbit coupling", "as_run": ["G₀W₀ from r²SCAN, by the DFT code, on the structure that r²SCAN relaxed in the DFT code, with the screening's full dependence on frequency and without phonons. Each band edge is then moved as spin–orbit coupling moves it in r²SCAN."], "by_quantity": ["band gap, least direct gap: G₀W₀ from r²SCAN, plus r²SCAN's shift by spin–orbit coupling"], "in_general": "One step of many-body perturbation theory corrects the band edges, usually r²SCAN's. With elements beyond Ni, each then moves as spin–orbit coupling moves it in r²SCAN. Excitons and phonons are left out. On 23 heavy-atom crystals it missed measured gaps by 0.2 eV on average and 0.9 at worst, mostly too wide. Beyond those, CsF's was 0.8 too narrow. Those tests extrapolated the basis, where this calculation takes the DFT code's correction for it, and their errors needn't hold where compact d or f levels form a band edge. The DFT code calculates the quasiparticle levels, and r²SCAN's with and without the coupling. Our own scripts extrapolate the first in k-points, apply the DFT code's correction for the incomplete basis, interpolate them onto the crystal's denser bands, and add the coupling's effect.", "caveats": ["No parameter was fitted to measurement, but r²SCAN is G₀W₀'s usual start here because it came nearest to measured gaps in tests, which may have included this crystal."]}, "notes": ["G₀W₀ from r²SCAN, by the DFT code, on the structure that r²SCAN relaxed in the DFT code, with the screening's full dependence on frequency and without phonons. Each band edge is then moved as spin–orbit coupling moves it in r²SCAN."], "caution": "Some of these results are doubtful; see the notes after them.", "structure": {"cell": {"a": 12.571, "b": 5.702, "c": 17.516, "beta": 99.07}, "sites": [["Ag", "8f", 0.1747, -0.0014, 0.4615], ["Mo", "4e", 0, 0.9264, 0.25], ["I", "8f", 0.0435, 0.4134, 0.5886], ["I", "8f", 0.2125, 0.5048, 0.8265], ["O", "8f", 0.0128, 0.151, 0.8592], ["O", "8f", 0.0493, 0.3062, 0.9976], ["O", "8f", 0.1093, 0.1107, 0.2552], ["O", "8f", 0.1146, 0.3707, 0.7491], ["O", "8f", 0.1224, 0.3899, 0.3907], ["O", "8f", 0.1619, 0.2553, 0.5681], ["O", "8f", 0.2362, 0.2547, 0.1213]], "relaxed_in": "r²SCAN", "starting_structure": "a measured one from the Crystallography Open Database"}, "values": {"band_gap_by_G₀W₀_plus_r²SCAN's_shift_by_spin–orbit_coupling_in_eV": 3.92, "least_direct_gap_by_G₀W₀_plus_r²SCAN's_shift_by_spin–orbit_coupling_in_eV": 4.05, "excess_of_the_least_direct_gap_over_the_band_gap_by_G₀W₀_plus_r²SCAN's_shift_by_spin–orbit_coupling_in_eV": 0.12}, "notes_on_the_results": {"notes": ["Band gap in G₀W₀, with spin–orbit coupling: 3.92 eV, indirect, from the zone-boundary point k = (1, 0, 0) to the zone-boundary point k = (0.5, 0.5, 0). The least direct gap is 4.05 eV, at the zone-boundary point k = (1, 0, 0). Here k is in the reciprocal axes of the conventional cell. Without the coupling the band gap is 3.98 eV. The steps and the error that follow are of that gap.", "In r²SCAN, G₀W₀'s two edge states lie 2.13 eV apart. With bare exact exchange in place of r²SCAN's exchange and correlation they would lie 12.3 eV apart, so screening takes back 8.3 eV. The quasiparticles' weights Z are 0.74 at the top and 0.77 at the bottom.", "Convergence: 12 k-points, with the screening and the empty bands cut off at 100 eV, give an unconverged 3.73 eV between the final edge states. Extrapolating the mesh, from 5 and 12 points, changes that by 0.00 eV. The DFT code's own correction for the incomplete basis, taken from two further runs on that finer mesh, one without it and one with it and with the program's own choice of bands and screening cutoff, changes those states' separation by +0.25 eV. The numerical error is about ±0.25 eV, mostly from the basis. That error's share from the basis isn't measured for this crystal, but is taken as 40% of the correction, and at least 0.25 eV.", "The compact d levels of Ag converge very slowly with the basis in GW, so where they form a band edge, the gap rests on the DFT code's correction for that basis, and may be off by a few tenths of an eV."], "on_the_method": {"caveats": ["The compact d levels of Ag converge very slowly with the basis in GW, so where they form a band edge, the gap rests on the DFT code's correction for that basis, and may be off by a few tenths of an eV.", "The numerical error is about ±0.25 eV, mostly from the basis. That error's share from the basis isn't measured for this crystal, but is taken as 40% of the correction, and at least 0.25 eV."], "uncertainty_of_the_calculation": {"band gap": "0.25 eV"}}}, "run_times": {"this_calculation": ["G₀W₀@r²SCAN quasiparticle energies with their ground state (42 atoms, 5 k-points, 1,612 bands, 100 eV screening cutoff): 35 s on 16 vCPUs (AMD EPYC).", "G₀W₀@r²SCAN quasiparticle energies with their ground state (42 atoms, 12 k-points, 1,612 bands, 100 eV screening cutoff): 56 s on 60 vCPUs (AMD EPYC).", "G₀W₀@r²SCAN quasiparticle energies without the basis correction, with their ground state (42 atoms, 12 k-points, 1,612 bands, 100 eV screening cutoff): 1.8 min on 16 vCPUs (Intel Xeon).", "G₀W₀@r²SCAN quasiparticle energies with the basis correction, with their ground state (42 atoms, 12 k-points, 1,024 bands, 100 eV screening cutoff): 76 s on 16 vCPUs (Intel Xeon).", "r²SCAN single point with band energies, 2 runs (42 atoms, 15 k-points, bands at 3 k-points): 6 s each on 16 vCPUs (AMD EPYC).", "r²SCAN+SOC single point with band energies (42 atoms, 15 k-points, with a search for the band edges over many further k-points): 41 s on 16 vCPUs (AMD EPYC).", "Together these used 2.1 vCPU-hours."]}}